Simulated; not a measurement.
{"formula": "Ti2MnPt", "space_group": "P4/mmm", "property": "electric field gradients and quadrupole couplings", "method": {"name": "r²SCAN", "program": "dft", "known_error": "These runs use's own PAW data, which differ from the ground state's."}, "notes": ["The gradients are for atoms at rest. Vzz is the tensor's principal value of largest size. A coupling is the size of eQVzz/h, for the isotope's tabulated quadrupole moment Q (Stone, IAEA, INDC(NDS)-0833, 2021).", "Spin–orbit coupling is left out, which can move the gradients at and beside Pt. In our tests it moved some heavy elements' by next to nothing, and Bi's in Bi₂Se₃ by over half.", "We haven't compared a gradient at Pt with measurement, so the known error doesn't cover it."], "caution": "Some of these results are doubtful; see the notes after them.", "values": {"sites": {"Ti": {"Vzz_1e21_V_per_m2": 0.77, "asymmetry": 0.0, "isotope": "49Ti", "quadrupole_coupling_size_MHz": 4.6, "highest_NQR_line_MHz": 0.986}, "Mn": {"Vzz_1e21_V_per_m2": 1.6, "asymmetry": 0.0, "isotope": "55Mn", "quadrupole_coupling_size_MHz": 12.7, "highest_NQR_line_MHz": 3.82}, "Pt": {"Vzz_1e21_V_per_m2": -19.9, "asymmetry": 0.0, "Vzz_axis": "along c (towards a neighbouring Mn)"}}}, "structure": {"cell": {"a": 3.076, "c": 6.031}, "sites": [["Ti", "2g", 0, 0, 0.232], ["Mn", "1c", 0.5, 0.5, 0], ["Pt", "1d", 0.5, 0.5, 0.5]], "relaxed_in": "r²SCAN", "starting_structure": "a calculated one from the Open Quantum Materials Database"}, "ground_state": {"method": "r²SCAN", "program": "dft", "energy_above_hull_meV_per_atom": 21, "magnetic_order": "none"}, "notes_on_the_results": {"notes": ["By Löwdin's projections in the DFT code, Pt's d orbitals hold 8.93 electrons, and dxy + dx²−y² − (dxz + dyz)/2 − dz² is +0.07, with z along the axis of Vzz. These counts move charge from anions to cations, so they compare only between sites with like neighbours, and to about 0.03 electron. A positive imbalance makes Vzz more positive, but uneven p orbitals, which aren't counted, often outweigh it.", "The gradient at Pt is what is left of large parts that cancel.", "At Ti and Mn, a coarser mesh of k-points may change the gradient by up to a quarter, or by 0.04 × 10²¹ V/m² where it is small.", "The remaining notes are on the crystal's structure and ground state.", "Learned potentials relaxed some other structures of this formula and put them higher, and DFT didn't calculate them, so one may still be lower."]}, "run_times": {"this_property": ["r²SCAN single point with electric field gradients (4 atoms, 16,848 k-points): 70 s on 4 vCPUs (Intel Xeon).", "r²SCAN single point with electric field gradients on a coarser k-mesh as a check (4 atoms, 7,056 k-points): 19 s on 4 vCPUs (Intel Xeon).", "r²SCAN single point (4 atoms, 3,584 k-points): 21 s on 4 vCPUs (AMD EPYC).", "Together these used 7.3 vCPU-minutes."]}}